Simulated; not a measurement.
{"material": "HfO2 with Si on 3.12% of the cation sites and uncompensated vacancies on 1.56% of the O sites, stress-free", "series": ["HfO2 with 1 Si on cation sites and n uncompensated anion vacancies, in a cell of 32 formula units, stress-free: the number n changes", "Fluorite oxides with 1 Si on cation sites and 1 uncompensated anion vacancy, in a cell of 32 formula units, stress-free: the host changes", "HfO2 with 1 X on cation sites and 1 uncompensated anion vacancy, in a cell of 32 formula units, stress-free: the element X changes", "HfO2 with n Si on cation sites and 1 uncompensated anion vacancy, in a cell of 32 formula units, stress-free: the number n changes"], "method": "Plane-wave PAW DFT in our DFT code, with static nuclei, in a neutral periodic cell of 32 formula units, Hf31SiO63. Structures were searched with the learned potential PET-MAD, which also proposed the steps, and relaxed on r²SCAN+rVV10's forces at the k-point (¼, ¼, ¼). Values in r²SCAN, PBEsol and LDA are each relaxed again in that functional, on its own lattice, and HSE06's are single points on the r²SCAN+rVV10 structures. Energies, gaps and charges are taken on four k-points that include Γ, after a search for lower electronic states, which also tries spin in the main method, and in the others if the gap is narrow. A gap is between the last filled and the first empty level there, a defect's included. The smooth cutoff is centred at 570 eV, or 510 eV in HSE06. The cell's edges are free and its angles held. The polar phase's long axis is a, its polar and spacer layers alternate along b, and its polar axis is c. Space groups are those of the pure oxides. The starting state was tested for a plateau by relaxing its atoms further, towards 0.001 eV/Å, and then its cell if they moved, and any fall of over 0.5 meV per formula unit was kept. The reversed states and any minimum on a route weren't tested so. The cations are in one fixed quasi-random arrangement. Coordinations are Hoppe's effective ones, with their weighted bond lengths. The dopants' and vacancies' sites aren't searched again in the reversed state, so it can differ in energy. Uniform reversal is a climbing elastic band on which the rows of anions along c are held in step, as is the ions' net shift along a and b. The atoms are otherwise free. A barrier is its top over the starting state. That top wasn't tested for a second unstable direction, so a lower way may lie beside it. The polarisation is half the charge that a reversal moves along c, by Berry phases. Those phases, and the images' and the reversed state's energies, are at (¼, ¼, ¼). The steepest slope is the field along c at which the band's own path would run downhill throughout. Nothing is relaxed in a field, so it only estimates the intrinsic coercive field. Real films switch by nuclei and moving walls, at lower fields.", "known_errors": ["The checks against measurements give mean differences, for r²SCAN+rVV10 unless another method is named. Our marks were set beforehand. A value's is in brackets, and changes between compositions or stresses have to be within 50% of their size, with 80% going the right way.", "The polarisation by the tetragonal route, against spontaneous ones inferred from Y-doped HfO2 films: 12% off on 3 values (mark 20%). This met our marks.", "That polarisation, against √3 times the remanent one of (111) HfO2 films with Ce, Y or Zr: 2.1 times as large on 5 values (mark 20%); the changes are 46% off; 2 of 2 go the right way. This missed our marks. A remanent value counts only the part of a film that is polar and switches.", "The steepest slope of a uniform reversal's energy against its polarisation, on the route where it's least, against the coercive fields along c of (111) HfO2 films with Ce, Y or Zr: 7.7 times as large on 5 values (mark 50%). This missed our marks. Films switch by nuclei and moving walls.", "Barriers have no measured values. Other dopants weren't checked, nor the effects of vacancies or strain.", "VASP's r²SCAN+rVV10 differs by 4% on 22 barriers (of 74 meV per formula unit on average).", "In undoped crystals, on 24 barriers (of 106 meV per formula unit on average), the differences from the RPA are 5% for r²SCAN+rVV10, 7% for r²SCAN, 5% for PBEsol, 9% for LDA and 12% for HSE06.", "The free path is searched twice, the second time harder, and the lower sound one is kept. ", "Our DFT code warns that the Berry phases' mesh is coarse, but 2×2×4 k-points changed 15 polarisations by 0.3% at most.", "Another quasi-random arrangement of the dopants changed 48 uniform barriers by 11% on average, and 37 meV per formula unit at most."], "doubts": ["Some of these results are doubtful; see the notes after them."], "starting_state": {"r²SCAN+rVV10": {"a_b_c_A": [5.233, 5.0, 5.015], "volume_per_cation_site_A3": 32.81, "by_element": {"Si": {"coordination": 5.4, "bond_A": 1.809, "bader_charge_e": 3.3}, "Hf": {"coordination": 6.6, "bond_A": 2.127, "bader_charge_e": 2.69}, "O": {"coordination": 3.3, "bond_A": 2.107, "bader_charge_e": -1.38}}, "mean_anion_shifts_from_fluorite_A": {"tetragonal_along_a": 0.371, "polar_along_c": 0.274, "antipolar_along_c": 0.288}}, "gap_eV": {"r²SCAN+rVV10": 1.73, "HSE06": 2.41}}, "uniform_reversal": {"by the tetragonal structure": {"motion": "The threefold oxygens go back through their fluorite sites, and the same layers end polar.", "barrier_meV_per_formula_unit": {"r²SCAN+rVV10": 53.7, "r²SCAN": 54.1, "PBEsol": 54.7, "LDA": 57.7, "HSE06": 46.7}, "polarisation_uC_per_cm2": {"r²SCAN+rVV10": 50.3, "r²SCAN": 48.2, "PBEsol": 50.9, "LDA": 53.6}, "steepest_slope_as_a_field_there_and_back_MV_per_cm": {"r²SCAN+rVV10": [13.6, 11.4], "r²SCAN": [12.7, 12.4], "PBEsol": [15.1, 12.2], "LDA": [16.6, 13.5]}, "reversed_state's_energy_meV_per_formula_unit": {"r²SCAN+rVV10": 13.8, "r²SCAN": 13.1, "PBEsol": 12.9, "LDA": 14.5}, "r²SCAN+rVV10": {"tetragonal_minimum": "yes", "anions'_mean_travel_against_the_cations_A": 0.543, "effective_charge_of_an_anion_over_that_travel_e": -1.93, "images": {"charge_switched_uC_per_cm2": [0.0, 5.3, 12.1, 19.7, 28.9, 37.8, 49.1, 61.2, 71.6, 79.3, 87.4, 94.5, 100.7], "energy_meV_per_formula_unit": [0.0, 7.8, 26.3, 41.7, 49.9, 46.3, 42.3, 47.5, 53.6, 49.3, 37.6, 21.8, 13.8], "largest_force_left_eV_per_A": 0.07}}, "top": {"r²SCAN+rVV10": {"a_b_c_A": [5.205, 5.034, 5.04], "volume_per_cation_site_A3": 33.01, "by_element": {"Si": {"coordination": 4.0, "bond_A": 1.681, "bader_charge_e": 3.3}, "Hf": {"coordination": 6.2, "bond_A": 2.121, "bader_charge_e": 2.7}, "O": {"coordination": 3.1, "bond_A": 2.091, "bader_charge_e": -1.38}}, "mean_anion_shifts_from_fluorite_A": {"tetragonal_along_a": 0.315, "polar_along_c": -0.105, "antipolar_along_c": -0.09}}, "gap_eV": {"r²SCAN+rVV10": 2.03, "HSE06": 2.74}}}, "with the layers changing roles": {"motion": "The spacer layers turn polar as the polar ones turn into spacers. Halfway is the Pbcn structure, or the tetragonal one where the antipolar shift vanishes.", "barrier_meV_per_formula_unit": {"r²SCAN+rVV10": 91.7, "r²SCAN": 67.0, "PBEsol": 90.1, "LDA": 130.8, "HSE06": 54.0}, "HSE06_along_the_band": {"about": "The r²SCAN+rVV10 top is image 8, where the start is 0. HSE06 was run on each inner image whose r²SCAN+rVV10 energy over the start is positive and exceeds 80% of HSE06's at that top, and its highest counts as its top. Its own path wasn't relaxed.", "energy_by_image_meV_per_formula_unit": {"2": 28.1, "3": 45.3, "4": 41.5, "5": 29.7, "6": 19.8, "7": 33.5, "8": 50.6, "9": 54.0, "10": 43.8}}, "another_way": "In r²SCAN+rVV10 this band keeps an antipolar shift halfway, as the Pbcn structure does. A second band to the same state, begun by the tetragonal structure, has a barrier of 70.5 meV per formula unit. So this route's other values aren't for the lowest way to that state.", "polarisation_uC_per_cm2": {"r²SCAN+rVV10": 49.6, "r²SCAN": 47.4, "PBEsol": 50.2, "LDA": 53.0}, "steepest_slope_as_a_field_there_and_back_MV_per_cm": {"r²SCAN+rVV10": [16.8, 12.1], "r²SCAN": [13.6, 9.4], "PBEsol": [16.3, 11.9], "LDA": [21.3, 13.4]}, "reversed_state's_energy_meV_per_formula_unit": {"r²SCAN+rVV10": 27.6, "r²SCAN": 26.2, "PBEsol": 25.4, "LDA": 27.3}, "antipolar_shift_near_halfway_A": {"r²SCAN+rVV10": 0.38, "r²SCAN": 0.39, "PBEsol": 0.38, "LDA": 0.35}, "r²SCAN+rVV10": {"anions'_mean_travel_against_the_cations_A": 0.528, "effective_charge_of_an_anion_over_that_travel_e": -1.95, "images": {"charge_switched_uC_per_cm2": [0.0, 8.5, 19.2, 29.8, 39.1, 45.0, 49.0, 53.7, 60.7, 69.5, 79.3, 89.8, 99.2], "energy_meV_per_formula_unit": [0.0, 12.3, 46.9, 76.9, 86.1, 83.3, 80.5, 85.9, 91.8, 84.2, 63.5, 38.5, 27.6], "largest_force_left_eV_per_A": 0.07}}, "top": {"r²SCAN+rVV10": {"a_b_c_A": [5.488, 4.967, 5.095], "volume_per_cation_site_A3": 34.72, "by_element": {"Si": {"coordination": 5.7, "bond_A": 1.82, "bader_charge_e": 3.31}, "Hf": {"coordination": 5.7, "bond_A": 2.083, "bader_charge_e": 2.69}, "O": {"coordination": 2.8, "bond_A": 2.067, "bader_charge_e": -1.38}}, "mean_anion_shifts_from_fluorite_A": {"tetragonal_along_a": 0.483, "polar_along_c": -0.057, "antipolar_along_c": 0.308}}, "gap_eV": {"r²SCAN+rVV10": 2.06, "HSE06": 2.77}}}, "across the cation planes": {"motion": "The threefold oxygens go on through a plane of cations, by the Pbcm structure. That moves charge the opposite way to the other two routes.", "barrier_meV_per_formula_unit": {"r²SCAN+rVV10": 172.6, "r²SCAN": 186.1, "PBEsol": 170.8, "LDA": 165.3, "HSE06": 202.0}, "polarisation_uC_per_cm2": {"r²SCAN+rVV10": 73.1, "r²SCAN": 74.4, "PBEsol": 72.7, "LDA": 72.2}, "steepest_slope_as_a_field_there_and_back_MV_per_cm": {"r²SCAN+rVV10": [18.3, 20.2], "r²SCAN": [19.5, 20.2], "PBEsol": [18.8, 19.5], "LDA": [18.9, 19.3]}, "reversed_state's_energy_meV_per_formula_unit": {"r²SCAN+rVV10": 7.6, "r²SCAN": 4.8, "PBEsol": 6.0, "LDA": 10.1}, "r²SCAN+rVV10": {"anions'_mean_travel_against_the_cations_A": 0.727, "effective_charge_of_an_anion_over_that_travel_e": -2.09, "images": {"charge_switched_uC_per_cm2": [0.0, 6.2, 16.6, 32.4, 51.6, 72.7, 97.8, 117.3, 129.6, 139.3, 146.1], "energy_meV_per_formula_unit": [0.0, 6.9, 37.8, 96.6, 152.2, 172.7, 145.5, 98.5, 60.6, 21.5, 7.6], "largest_force_left_eV_per_A": 0.05}}, "top": {"r²SCAN+rVV10": {"a_b_c_A": [5.251, 4.962, 4.915], "volume_per_cation_site_A3": 32.01, "by_element": {"Si": {"coordination": 4.8, "bond_A": 1.767, "bader_charge_e": 3.28}, "Hf": {"coordination": 6.2, "bond_A": 2.118, "bader_charge_e": 2.68}, "O": {"coordination": 3.0, "bond_A": 2.087, "bader_charge_e": -1.37}}, "mean_anion_shifts_from_fluorite_A": {"tetragonal_along_a": 0.39, "polar_along_c": 0.627, "antipolar_along_c": 0.635}}, "gap_eV": {"r²SCAN+rVV10": 1.74, "HSE06": 2.32}}}}, "easiest_uniform_route": {"r²SCAN+rVV10": "by the tetragonal structure", "r²SCAN": "by the tetragonal structure", "PBEsol": "by the tetragonal structure", "LDA": "by the tetragonal structure", "HSE06": "by the tetragonal structure", "note": "r²SCAN+rVV10 counts the second band with the layers changing roles. The other methods have only the first bands."}, "lowest_free_path_found": {"no_result": "PET-MAD would relax an uncompensated vacancy as a charged one, so it searched for a free path with those filled. "}, "changes": {"from": "HfO2 with Si on 3.12% of the cation sites, stress-free", "the barrier to uniform reversal by the tetragonal structure, in meV per formula unit": {"r²SCAN+rVV10": 15.9, "PBEsol": 14.5, "LDA": 15.5, "HSE06": 14.3, "methods_agree_on_the_sign": "yes among these, but there is no value in r²SCAN", "note": "The other case's record lists a doubt on this."}, "the barrier to uniform reversal with the layers changing roles, in meV per formula unit": {"r²SCAN+rVV10": 28.3, "r²SCAN": 27.1, "PBEsol": 27.4, "LDA": 28.3, "HSE06": 25.2, "methods_agree_on_the_sign": "yes"}, "the barrier to uniform reversal across the cation planes, in meV per formula unit": {"r²SCAN+rVV10": -7.5, "r²SCAN": -6.6, "PBEsol": -5.8, "LDA": -4.8, "HSE06": -7.4, "methods_agree_on_the_sign": "yes"}, "the polarisation that reverses by the tetragonal structure, in μC/cm²": {"r²SCAN+rVV10": 1.4, "r²SCAN": 1.8, "PBEsol": 1.5, "LDA": 1.3, "methods_agree_on_the_sign": "yes"}, "the polarisation that reverses across the cation planes, in μC/cm²": {"r²SCAN+rVV10": -0.2, "r²SCAN": -0.5, "PBEsol": -0.2, "LDA": 0.1, "methods_agree_on_the_sign": "too close to tell"}}, "r²SCAN+rVV10_structure_at_the_top_by_the_tetragonal_structure": {"cell_A": [[10.41, 0.0, 0.0], [0.0, 10.067, 0.0], [0.0, 0.0, 10.08]], "fractional_positions": {"Si": "0.9984 0.0017 0.0143", "Hf": "0.9880 0.0028 0.5268; 0.0073 0.2474 0.2671; 0.0047 0.2392 0.7816; 0.9957 0.5006 0.0213; 0.9903 0.5035 0.5245; 0.9971 0.7554 0.2625; 0.0030 0.7524 0.7753; 0.2573 0.0090 0.2787; 0.2621 0.9999 0.7753; 0.2516 0.2536 0.0295; 0.2351 0.2455 0.5298; 0.2477 0.5069 0.2745; 0.2535 0.5047 0.7775; 0.2472 0.7554 0.0212; 0.2347 0.7468 0.5209; 0.4970 0.0047 0.0283; 0.4926 0.0028 0.5246; 0.5082 0.2542 0.2798; 0.5029 0.2484 0.7770; 0.4945 0.5030 0.0316; 0.4894 0.5024 0.5275; 0.5058 0.7445 0.2814; 0.5069 0.7440 0.7759; 0.7560 0.9949 0.2727; 0.7570 0.0126 0.7814; 0.7531 0.2402 0.0111; 0.7417 0.2445 0.5247; 0.7603 0.4926 0.2724; 0.7558 0.5040 0.7759; 0.7370 0.7424 0.0282; 0.7415 0.7452 0.5282", "O": "0.1630 0.1472 0.1697; 0.1008 0.1173 0.4073; 0.1419 0.1167 0.6630; 0.0909 0.1038 0.9221; 0.1004 0.3818 0.1351; 0.1591 0.3607 0.3794; 0.0794 0.3565 0.6282; 0.1573 0.3539 0.8779; 0.1451 0.6412 0.1492; 0.0967 0.6186 0.3945; 0.1423 0.6160 0.6472; 0.1016 0.6124 0.8948; 0.0769 0.8917 0.1079; 0.1580 0.8592 0.3658; 0.0830 0.8582 0.6210; 0.1672 0.8488 0.8616; 0.4083 0.1404 0.1468; 0.3533 0.1380 0.4018; 0.3944 0.1313 0.6507; 0.3517 0.1324 0.9001; 0.3448 0.3947 0.1345; 0.4079 0.3939 0.3802; 0.3336 0.3867 0.6339; 0.4070 0.3863 0.8869; 0.3960 0.6414 0.1451; 0.3493 0.6364 0.3960; 0.3917 0.6330 0.6490; 0.3534 0.6332 0.8981; 0.3324 0.9024 0.1231; 0.4102 0.8930 0.3751; 0.3330 0.8907 0.6231; 0.4148 0.8883 0.8802; 0.6603 0.1130 0.1399; 0.6032 0.1177 0.3955; 0.6445 0.1133 0.6457; 0.6060 0.1179 0.8954; 0.5973 0.3665 0.1367; 0.6589 0.3643 0.3865; 0.5834 0.3586 0.6303; 0.6579 0.3638 0.8822; 0.6444 0.6144 0.1513; 0.6003 0.6176 0.4028; 0.6437 0.6143 0.6505; 0.6037 0.6161 0.8994; 0.5866 0.8616 0.1335; 0.6585 0.8638 0.3847; 0.5821 0.8557 0.6268; 0.6660 0.8629 0.8824; 0.9169 0.1038 0.1158; 0.8526 0.1372 0.3854; 0.8918 0.1313 0.6499; 0.8518 0.3577 0.1433; 0.9119 0.3884 0.3808; 0.8323 0.3891 0.6301; 0.9036 0.3798 0.8892; 0.8957 0.6124 0.1482; 0.8483 0.6348 0.3944; 0.8940 0.6318 0.6488; 0.8551 0.6411 0.8957; 0.8371 0.8552 0.1518; 0.9089 0.8906 0.3838; 0.8387 0.8829 0.6412; 0.9219 0.9154 0.8944"}}, "notes_on_the_results": {"doubts": ["In LDA the band with the layers changing roles turns sharply at its highest image, which thus wasn't climbing when the band ended. So that barrier is only that image's height, and may be no saddle's."]}, "run_times": ["tighter r²SCAN+rVV10 relaxations of the phases in our DFT code, 5 runs (95 atoms): 69 to 237 s each on 8 vCPUs (AMD EPYC, Intel Xeon).", "one route's r²SCAN+rVV10 relaxations and elastic bands in our DFT code, with starts and steps from PET-MAD, 4 runs (95 atoms): 2,436 to 3,648 s each on 8 vCPUs (AMD EPYC, Intel Xeon).", "a search for paths with PET-MAD, and its r²SCAN+rVV10 saddles in our DFT code, 2 runs (95 atoms): 1,136 to 3,018 s each on 16 vCPUs (AMD EPYC).", "r²SCAN+rVV10 single points in our DFT code, with a search for lower electronic states and Bader charges (95 atoms): 2,706 s on 16 vCPUs (Intel Xeon).", "the phases, bands and saddle relaxed again in r²SCAN, in our DFT code, with steps from PET-MAD (95 atoms): 4,985 s on 8 vCPUs (AMD EPYC).", "tighter r²SCAN relaxations of the phases in our DFT code (95 atoms): 491 s on 8 vCPUs (Intel Xeon).", "r²SCAN single points in our DFT code, with a search for lower electronic states (95 atoms): 682 s on 16 vCPUs (AMD EPYC).", "the phases, bands and saddle relaxed again in PBEsol, in our DFT code, with steps from PET-MAD (95 atoms): 2,624 s on 8 vCPUs (AMD EPYC).", "tighter PBEsol relaxations of the phases in our DFT code (95 atoms): 395 s on 8 vCPUs (Intel Xeon).", "PBEsol single points in our DFT code, with a search for lower electronic states (95 atoms): 122 s on 16 vCPUs (AMD EPYC).", "the phases, bands and saddle relaxed again in LDA, in our DFT code, with steps from PET-MAD (95 atoms): 3,742 s on 8 vCPUs (AMD EPYC).", "tighter LDA relaxations of the phases in our DFT code (95 atoms): 278 s on 8 vCPUs (Intel Xeon).", "LDA single points in our DFT code, with a search for lower electronic states (95 atoms): 105 s on 16 vCPUs (AMD EPYC).", "HSE06 single points in our DFT code, with a search for lower electronic states (95 atoms): 92 s on one H200.", "r²SCAN+rVV10 single points in our DFT code, with a search for lower electronic states and Berry phases (95 atoms): 1,738 s on 16 vCPUs (AMD EPYC).", "r²SCAN single points in our DFT code, with a search for lower electronic states and Berry phases (95 atoms): 1,433 s on 16 vCPUs (AMD EPYC).", "PBEsol single points in our DFT code, with a search for lower electronic states and Berry phases (95 atoms): 401 s on 16 vCPUs (AMD EPYC).", "LDA single points in our DFT code, with a search for lower electronic states and Berry phases (95 atoms): 352 s on 16 vCPUs (AMD EPYC).", "r²SCAN+rVV10 single points in our DFT code, with a search for lower electronic states (95 atoms): 192 s on 16 vCPUs (AMD EPYC).", "HSE06 single points in our DFT code, with a search for lower electronic states (95 atoms): 100 s on one H100."]}